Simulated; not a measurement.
{"formula": "Pb5(PO4)3Cl", "space_group": "P6_3/m", "property": "the electronic and static permittivities, Born charges and optical vibrations at Γ", "method": {"name": "the dielectric response, starting from the crystal as relaxed in r²SCAN0", "program": "our DFT code", "run_in": "r²SCAN0", "by_quantity": ["birefringence: r²SCAN0, of the electrons alone, at long wavelengths; in size", "refractive index: r²SCAN0, of the electrons alone, at long wavelengths"], "in_general": "Perturbation theory gives the electronic permittivity and, except in most magnets, the Born charges. Where it can't take the ground state's functional, another stands in. Harmonic vibrations give the ions' part. Against measurements, r²SCAN's electronic permittivity was typically 5% off (HSE06's 2%), at worst 31% high or 66% low, and the top frequency 3%. Across 120 crystals, r²SCAN's static permittivity was typically 4% off below 20, and 21% above. Our DFT code gives the electrons' response and force constants. A repeat uses VASP. Our own scripts take slopes where runs give only forces or Berry phases, impose symmetry and sum rules, find the modes, and apply Gonze and Lee's formulas.", "caveats": ["Our DFT code calculated the response to a field and the vibrations at Γ by perturbation theory in r²SCAN0, for the relaxed crystal. The force constants come from a coarser k-mesh than usual, and are corrected by the change that r²SCAN shows between the two. The field's k-mesh was a little too coarse. So the response is corrected by two thirds of the change that r²SCAN shows from that mesh to a converged one, since HSE06's electronic permittivity changed by about that share in our tests.", "Those differ slightly, which adds to the error of any difference between the runs, and can by itself fail a check."]}, "caution": "Some of these results are doubtful; see the notes after them.", "structure": {"cell": {"a": 10.011, "c": 7.293}, "sites": [["Pb", "4f", "1/3", "2/3", 0.0064], ["Pb", "6h", 0.2592, 0.0145, 0.25], ["P", "6h", 0.4125, 0.3792, 0.25], ["O", "6h", 0.1402, 0.6507, 0.25], ["O", "6h", 0.5284, 0.1199, 0.25], ["O", "12i", 0.088, 0.362, 0.5808], ["Cl", "2b", 0, 0, 0]], "relaxed_in": "r²SCAN0", "starting_structure": "a measured one from the Crystallography Open Database"}, "values": {"electronic_permittivity": 3.78, "static_permittivity": null, "refractive_index": 1.945, "birefringence": 0.002, "lowest_optical_vibration_at_Γ_in_cm⁻¹": -51, "highest_vibration_at_Γ_without_the_longitudinal_shift_in_cm⁻¹": 1132, "highest_vibration_at_Γ_with_the_longitudinal_shift_in_cm⁻¹": 1132}, "notes_on_the_results": {"notes": ["Our DFT code calculated the response to a field and the vibrations at Γ by perturbation theory in r²SCAN0, for the relaxed crystal. The force constants come from a coarser k-mesh than usual, and are corrected by the change that r²SCAN shows between the two. The field's k-mesh was a little too coarse. So the response is corrected by two thirds of the change that r²SCAN shows from that mesh to a converged one, since HSE06's electronic permittivity changed by about that share in our tests. Uncorrected, its mean is 3.77.", "Electronic permittivity ε∞, with the ions held: 3.78 in the plane of a and b and 3.78 along c, with a mean of 3.78. Well below the gap and above the vibrations, the mean gives a refractive index of 1.945, and the birefringence is 0.002, with the lower index for a field along c.", "Born charges in e, as means over directions, with their range over an element's sites: Pb +3.43 to +3.47, P +3.76, O −2.37 to −2.18, Cl −1.80.", "The static permittivity is too unsure to count as a result. A vibration at Γ is imaginary, at 51i cm⁻¹, so in r²SCAN0 the crystal would distort, unless zero-point motion or heat holds it. The ions' response holds only at a minimum. Moving the atoms along the vibration at 51i cm⁻¹ would lower the space group to P6_3. From the electrons and the real vibrations alone, the static permittivity would be 22.9 in the plane of a and b and 31.7 along c, with a mean of 25.9.", "Optical vibrations at Γ, without the longitudinal shift, run from 51i to 1132 cm⁻¹, and number 123. Other imaginary ones lie at 22i cm⁻¹. The lowest one's kinetic energy is 48% Pb, 40% O and 12% P, and the highest one's 55% O and 45% P. With the field that a long polar wave brings, the polar vibrations reach 1130 cm⁻¹ at most, so the highest frequency is still the 1132 of one that isn't polar.", "By site, the lowest vibration's kinetic energy is 41% Pb2, 37% O3 and 12% P."], "on_the_method": {"caveats": ["The static permittivity is too unsure to count as a result. A vibration at Γ is imaginary, at 51i cm⁻¹, so in r²SCAN0 the crystal would distort, unless zero-point motion or heat holds it.", "Other imaginary ones lie at 22i cm⁻¹."]}}, "run_times": {"this_calculation": ["Our DFT code, r²SCAN0 DFPT Γ-point phonons with their ground state (42 atoms, 12 k-points): 54 min on 32 vCPUs (AMD EPYC).", "Our DFT code, r²SCAN DFPT Γ-point phonons with their ground state, 2 runs (42 atoms): 1.9 min (12 k-points) and 3.1 min (36 k-points) on 16 vCPUs.", "Our DFT code, r²SCAN0 single point (42 atoms, 2×2×2 k-mesh): 30 s on 16 vCPUs (AMD EPYC).", "Our DFT code, r²SCAN0 DFPT permittivity and Born charges with their ground state (42 atoms, 2×2×2 k-mesh): 6.7 min on 32 vCPUs (AMD EPYC).", "Our DFT code, r²SCAN DFPT permittivity and Born charges with their ground state (42 atoms, 2×2×2 k-mesh): 2.4 min on 16 vCPUs (AMD EPYC).", "Our DFT code, r²SCAN DFPT permittivity and Born charges with their ground state (42 atoms, 36 k-points, further k-points of its own for the field's response): 50 s on 16 vCPUs (Intel Xeon).", "Together these used 35 vCPU-hours."]}}